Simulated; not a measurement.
{"formula": "ScZrAu", "space_group": "Pnma", "property": "optical response and colour of a metal", "method": {"name": "r²SCAN", "program": "dft", "known_error": "In our tests on 21 metals, its reflectance near 633 nm missed the measured one by 4 percentage points in the median, but by 19 to 28 in copper, TiN and AuAl₂, and in an earlier test by 38 in VN."}, "notes": ["The spectrum is that of independent particles, without local fields or spin–orbit coupling. The free electrons' damping isn't calculated, but taken as 0.1 eV. The transitions between bands are smeared by 0.1 eV, and their lifetimes, which would smooth peaks and dips, are left out.", "A reflectance is a flat surface's at normal incidence, and the colour is that of its mirror reflection in daylight. They and ε are means over polarisations. The film is free-standing and has that mean ε, and the sunlight is AM1.5G. The sphere is far smaller than the wavelength, and a value for a range is a mean over photon energy.", "r²SCAN puts the filled d bands of Au too high, so any transitions from them begin too low, in a true metal by some tenths of an eV.", "The lowest plasmon is taken as the first energy at which ε₁ rises through zero with an ε₂ under 2, or under 5 if that zero is sharp. The strongest peak of energy loss can lie far higher."], "structure": {"cell": {"a": 6.586, "b": 4.71, "c": 8.266}, "sites": [["Sc", "4c", 0.0114, 0.25, 0.195], ["Zr", "4c", 0.1743, 0.25, 0.5822], ["Au", "4c", 0.252, 0.25, 0.9085]], "relaxed_in": "r²SCAN", "starting_structure": "a calculated one from the Alexandria database"}, "values": {"unscreened_plasma_energy_of_free_electrons_eV": 1.14, "least_unscreened_plasma_energy_over_polarisations_eV": 0.99, "polarisation_of_plasmon_and_onset": "along a", "lowest_plasmon_eV": 4.99, "interband_onset_eV": null, "width_of_clear_window_above_plasmon_eV": 0.0, "reflectance_percent": {"450 nm": 47, "550 nm": 47, "633 nm": 50, "650 nm": 52}, "permittivity_at_633_nm": {"ε1": 0.73, "ε2": 17}, "interband_ε2": {"0.5 eV": 44, "0.75 eV": 42, "1 eV": 39, "1.25 eV": 33, "1.5 eV": 27, "2 eV": 17, "3 eV": 14, "5 eV": 4.6}, "colour_CIELAB": {"L*": 75, "a*": 1, "b*": 0, "C*": 1}, "sunlight_absorbed_by_an_opaque_piece_percent": 46, "daylight_through_a_10_nm_film_percent": 27, "width_of_hyperbolic_range_eV": 0.0, "absorption_of_a_small_sphere_in_water_um2_per_um3": {"400 to 700 nm": 15, "700 to 1350 nm": 4.8}, "mean_interband_ε2_from_800_to_2500_nm": 37}, "ground_state": {"method": "r²SCAN", "program": "dft", "energy_above_hull_meV_per_atom": 57, "magnetic_order": "none"}, "notes_on_the_results": {"notes": ["The free electrons' plasma energy is 1.14 eV (1.3 along a, 1.0 along b and 1.1 along c). The plasmon is given for light polarised along a, where the crystal conducts best. That polarisation's ε₁ first rises through zero at 1.40 eV, but with an ε₂ of 22 that is too damped to count as a plasmon. The lowest zero that is sharp, or has little loss, is the plasmon at 4.99 eV. By axis, the lowest plasmons are: 4.99 eV (a zero at 1.40 eV is too damped) along a, none under 8 eV (a zero at 1.49 eV is too damped) along b and 5.42 eV (a zero at 1.86 eV is too damped) along c.", "Up to 8 eV, the mean ε₂ of the transitions between bands has a local peak of 8.3 at 6.4 eV. For light polarised along a, the ε₂ of the transitions between bands is already over 1 at 0.3 eV, the lowest energy that is looked at, so no onset is given. It is over 1 at the plasmon, so no clear window, in which it would stay under 1, opens there.", "At 633 nm, by axis, ε is −1.1 + 16i along a, 2.3 + 15i along b and 1.0 + 20i along c. Depending on the polarisation, it reflects 52% along a, 47% along b and 53% along c, a contrast of 6 points.", "Between 0.5 and 5 eV, a small sphere of it in water absorbs with its most prominent peak at 4.88 eV, where its cross-section for each volume is 77 μm² per μm³ and ε is −1.0 + 4.4i for the polarisation that absorbs most. The sphere's plasmon needs ε₁ near −3.5 and a small ε₂.", "From 4.70 eV to 5.41 eV, ε₁ is negative for one polarisation and positive for another, and that is the widest of several such stretches. But to count as hyperbolic it has to be larger in size than ε₂ in both, and no such range is 0.05 eV wide. Within that stretch it comes nearest at 5.32 eV, where ε is 2.0 + 4.3i along a, 1.7 + 4.6i along b and −0.78 + 4.5i along c."]}, "run_times": {"this_property": ["r²SCAN single point with independent-particle optics (12 atoms, 224 k-points, 112-point k-mesh for the optics, 197 bands, k·p interpolation between the k-points): 4.2 min on 4 vCPUs (Intel Xeon)."]}}